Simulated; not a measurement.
{"formula": "K2SeS2O6", "space_group": "P2_1/c", "property": "band gap", "method": {"name": "HSE06, without phonons or spin–orbit coupling, but for the values that name the coupling", "program": "dft", "known_error": "In our tests on crystals other than halides to which it gave 4 to 6 eV, HSE06 missed 14 measured band gaps by 0.4 eV on average, nearly always too narrow, and 28 edges of absorption by as much, either way."}, "notes": ["Coordinates of k are in the reciprocal axes of the conventional cell."], "structure": {"cell": {"a": 9.602, "b": 5.985, "c": 15.143, "beta": 110.14}, "sites": [["K", "4e", 0.0522, 0.2201, 0.1846], ["K", "4e", 0.2765, 0.2286, 0.9699], ["Se", "4e", 0.3686, 0.6686, 0.6991], ["S", "4e", 0.1523, 0.7104, 0.0893], ["S", "4e", 0.3061, 0.7413, 0.8286], ["O", "4e", 0.0345, 0.7293, 0.6254], ["O", "4e", 0.1521, 0.6638, 0.5069], ["O", "4e", 0.1663, 0.0302, 0.58], ["O", "4e", 0.2093, 0.5563, 0.8337], ["O", "4e", 0.2286, 0.5439, 0.3128], ["O", "4e", 0.4478, 0.7429, 0.9051]], "relaxed_in": "r²SCAN", "starting_structure": "a measured one from the Crystallography Open Database"}, "values": {"band_gap_eV": 4.41, "gap_type": "direct", "valence_top_at": "zone-boundary point k = (0.5, 0, 0)", "conduction_bottom_at": "zone-boundary point k = (0.5, 0, 0)", "least_direct_gap_eV": 4.41, "band_gap_with_spin_orbit_eV": 4.41}, "ground_state": {"method": "r²SCAN", "program": "dft", "energy_above_hull_meV_per_atom": 57, "band_gap_eV": 3.51, "magnetic_order": "none"}, "notes_on_the_results": {"notes": ["Spin–orbit coupling doesn't change the gap in r²SCAN on this structure, and so is taken not to change HSE06's."]}, "run_times": {"this_property": ["HSE06 single point with band energies (44 atoms, 8 k-points, bands at 4 k-points): 33 s on 32 vCPUs (AMD EPYC).", "r²SCAN+SOC single point with band energies (44 atoms, 12 k-points, with a search for the band edges over many further k-points): 31 s on 16 vCPUs (AMD EPYC).", "Together these used 26 vCPU-minutes.", "Of these, the runs added for a study of the band edges with spin–orbit coupling (methods run: r²SCAN+SOC) used 8.3 vCPU-minutes.", "A calculation may also rest on runs that weren't added for it."]}}